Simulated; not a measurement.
{"material": "TiNi₃ on GaAs(110)", "family": "metallic compounds on III–V and II–VI semiconductors", "design": {"semiconductor": "GaAs", "face": "(110)", "contact": "TiNi3"}, "name": "TiNi₃ on GaAs(110)", "semiconductor": "GaAs", "semiconductor_face": "(110)", "contact": "TiNi3", "contact_structure": "relaxed from COD 1010452", "contact_space_group": "P6_3/mmc", "spin": "none, so any magnetic order is left out", "terminating_element": null, "segregated_element": null, "method": "Periodic cells of alternating semiconductor and contact, each with two interfaces and its own orientation of the contact, which takes the strain. The learned potential PET-MAD chose each cell's endings and arrangement. Our DFT code then relaxed all but the semiconductor's middle in r²SCAN (PAW, 480 eV). A barrier joins r²SCAN's Fermi level to the bulk's HSE06 band edges through the electrostatic potential in that middle, with spin–orbit coupling in the valence edge. It and the interface energy are means of the cell's two interfaces. The interface energy is against the bulk semiconductor and the strained contact, whose strain energy is the learned potential's, at the chemical potentials given, which are in the middle of any range that is left free, and against the pure element for any added atoms. That with no reservoir has each cell at the potentials that favour it least, of those that the two crystals allow. A relaxation has settled once its forces are under 0.12 eV/Å and the next step promises under 0.03 eV, or once they are under 0.35 eV/Å and two steps have gained under 0.03 eV.", "check_against_measurements": {"summary": "This method failed its comparison with measurements on such contacts. Against 47 published barriers of cleanly laid contacts on III–V crystals, nearly all pure metals and two on an antimony-covered face, it was 0.30 eV off (root mean square), and 0.19 eV too low on average. The difference between two contacts on one crystal was 0.22 eV off, which is worse than the 0.17 eV of predicting none, though the difference between two semiconductors under one metal did beat that. These compounds, the ordered alloys and interface energies are unchecked. So these values are this method's, and aren't known to be a real contact's.", "properties": {}}, "notes": ["arsenic's chemical potential is against its layers as r²SCAN relaxed them, which lie much further apart than in grey arsenic", "every interface is clean and at 0 K; the search lets the outer 3 to 4 Å of each crystal mix, which for a reactive metal can take up most or all of the contact, as that may be only 11 Å thick", "the search is short and can miss the lowest arrangement, and the barriers have no image lowering or band bending", "the k-mesh is shifted to leave out the zone's centre, so states at a band's very edge aren't sampled; a negative barrier means that the Fermi level lies in the band, and its size is rough", "VASP supplied the band edges' small steps from the k-mesh to the true extrema, and the spin–orbit shift"], "caution": "Some of these results are doubtful; see the notes after them.", "electron_barrier_eV": 0.53, "hole_barrier_eV": 0.7, "hse06_band_gap_eV": 1.23, "interface_energy_J_per_m2": 1.09, "interface_energy_with_no_reservoir_J_per_m2": 1.12, "values_are": "means over the cells", "cells_without_a_result": 0, "barrier_standard_error_eV": 0.14, "barrier_standard_error_is": "from the 0.14 eV by which such a contact's cells usually scatter", "chemical_potentials_against_the_elements_eV": {"Ga": -0.45, "As": -0.45, "Ti": -0.94, "Ni": -0.31}, "cells": [{"contact_face": "(10-11)", "contact_strains_percent": [2.8, -6.2], "area_angstrom2": 90.9, "formula": "As52Ga52Ni82Ti27", "electron_barrier_eV": 0.53, "hole_barrier_eV": 0.7, "interface_energy_J_per_m2": 1.09, "k_mesh": [4, 4, 1], "largest_force_eV_per_angstrom": 0.048, "relaxation_settled": true, "thickest_mixed_layer_angstrom": 1.6, "contact_atoms": 109, "contact_atoms_over_3.6_angstrom_from_the_semiconductors": 65, "structure_from_the_learned_potential": {"lattice_angstrom": [[8.019, 5.671, 0.0], [-8.019, 5.671, 0.0], [6.294, -0.565, 39.565]], "species": ["Ni", "Ti", "Ni", "Ti", "Ni", "Ni", "Ti", "Ni", "Ti", "Ni", "Ni", "Ni", "Ni", "Ti", "Ni", "Ti", "Ni", "Ti", "Ni", "Ni", "Ni", "Ti", "Ni", "Ni", "Ni", "Ni", "Ga", "Ni", "Ni", "Ga", "Ni", "Ga", "As", "As", "Ga", "As", "Ti", "As", "As", "As", "As", "Ga", "As", "Ga", "Ga", "Ga", "Ga", "Ga", "Ga", "Ga", "As", "As", "As", "As", "Ga", "As", "Ga", "As", "Ga", "As", "Ga", "As", "Ga", "As", "Ga", "As", "Ga", "As", "Ga", "As", "Ga", "As", "Ga", "As", "Ga", "As", "Ga", "As", "Ga", "As", "Ga", "As", "Ga", "As", "Ga", "As", "Ga", "As", "Ga", "As", "Ga", "As", "Ga", "As", "Ga", "As", "Ga", "As", "Ga", "As", "Ga", "As", "Ga", "As", "Ga", "As", "Ga", "As", "Ga", "As", "As", "As", "As", "As", "Ga", "Ga", "Ga", "Ga", "Ga", "Ga", "Ga", "Ga", "As", "As", "As", "As", "As", "As", "Ga", "As", "Ga", "As", "Ga", "Ga", "Ni", "Ni", "Ni", "Ni", "Ni", "Ni", "Ni", "Ti", "Ti", "Ni", "Ni", "Ni", "Ni", "Ni", "Ni", "Ni", "Ti", "Ti", "Ni", "Ni", "Ni", "Ni", "Ni", "Ti", "Ni", "Ni", "Ti", "Ti", "Ti", "Ni", "Ni", "Ni", "Ni", "Ni", "Ni", "Ti", "Ti", "Ni", "Ni", "Ni", "Ni", "Ni", "Ni", "Ni", "Ni", "Ni", "Ni", "Ni", "Ni", "Ti", "Ti", "Ni", "Ni", "Ni", "Ni", "Ni", "Ni", "Ti", "Ti", "Ti", "Ti", "Ni", "Ni", "Ni", "Ni", "Ni", "Ni", "Ti", "Ti", "Ni", "Ni", "Ni", "Ni", "Ni", "Ni", "Ni", "Ni", "Ni", "Ni"], "cartesian_positions_angstrom": [[-4.789, 7.812, -16.188], [-2.783, 6.352, -16.075], [-0.721, 4.976, -16.048], [1.241, 3.56, -15.971], [3.636, 4.577, -15.996], [1.669, 5.958, -15.918], [-6.442, 5.898, -15.822], [-0.376, 1.688, -15.92], [-2.379, 3.104, -15.782], [-0.378, 7.358, -15.778], [-2.424, 8.788, -15.803], [-4.416, 4.525, -15.749], [4.036, 6.963, -15.631], [5.946, 5.519, -15.596], [-0.099, 9.794, -15.457], [1.954, 8.299, -15.328], [1.532, 1.914, -14.135], [3.737, 3.254, -14.101], [-0.5, 3.229, -14.066], [-4.309, 6.392, -14.01], [-2.263, 4.941, -13.894], [0.364, 5.84, -13.894], [3.025, 5.898, -13.828], [7.671, 6.106, -13.826], [3.895, 8.682, -13.796], [1.872, 10.277, -13.645], [-2.007, 7.398, -13.642], [0.128, 8.373, -13.545], [-1.988, 9.866, -13.461], [5.516, 7.076, -13.373], [1.709, 4.03, -12.818], [2.128, 7.725, -12.461], [-4.082, 4.755, -12.356], [-0.021, 10.212, -12.165], [-5.232, 7.588, -12.102], [3.994, 4.615, -12.07], [0.019, 1.942, -11.93], [-0.53, 4.381, -11.972], [-2.068, 7.306, -10.236], [6.076, 7.148, -10.14], [2.0, 7.102, -10.065], [-3.876, 5.69, -9.972], [-6.068, 6.988, -9.888], [-0.146, 5.843, -9.943], [4.037, 5.746, -9.919], [-0.089, 11.2, -9.881], [-2.048, 8.397, -8.07], [-1.959, 2.81, -8.041], [2.035, 8.491, -8.042], [2.002, 2.913, -7.983], [-3.974, 4.214, -8.033], [-0.014, 4.291, -8.037], [4.043, 4.251, -7.999], [-0.023, 9.813, -7.943], [-4.01, 5.671, -6.015], [2.005, 7.088, -6.015], [0.0, 0.0, -6.015], [-2.005, 7.088, -6.015], [0.0, 5.671, -6.015], [-2.005, 1.418, -6.015], [4.01, 5.671, -6.015], [2.005, 1.418, -6.015], [-2.005, 8.506, -4.01], [-4.01, 4.253, -4.01], [2.005, 2.835, -4.01], [0.0, 9.924, -4.01], [2.005, 8.506, -4.01], [0.0, 4.253, -4.01], [-2.005, 2.835, -4.01], [4.01, 4.253, -4.01], [-8.019, 5.671, -2.005], [-2.005, 7.088, -2.005], [4.01, 5.671, -2.005], [2.005, 1.418, -2.005], [-4.01, 5.671, -2.005], [2.005, 7.088, -2.005], [0.0, 5.671, -2.005], [6.015, 7.088, -2.005], [2.005, 2.835, 0.0], [0.0, 9.924, 0.0], [-2.005, 2.835, 0.0], [4.01, 4.253, 0.0], [-2.005, 8.506, 0.0], [-4.01, 4.253, 0.0], [2.005, 8.506, 0.0], [0.0, 4.253, 0.0], [4.01, 5.671, 2.005], [-6.015, 7.088, 2.005], [0.0, 5.671, 2.005], [-2.005, 1.418, 2.005], [0.0, 0.0, 2.005], [-2.005, 7.088, 2.005], [-4.01, 5.671, 2.005], [2.005, 7.088, 2.005], [-2.005, 2.835, 4.01], [4.01, 4.253, 4.01], [2.005, 8.506, 4.01], [0.0, 4.253, 4.01], [2.005, 2.835, 4.01], [0.0, 9.924, 4.01], [-2.005, 8.506, 4.01], [-4.01, 4.253, 4.01], [0.0, 5.671, 6.015], [-2.005, 1.418, 6.015], [-4.01, 5.671, 6.015], [2.005, 7.088, 6.015], [4.01, 5.671, 6.015], [-6.015, 7.088, 6.015], [0.0, 0.0, 6.015], [-2.005, 7.088, 6.015], [0.009, 4.213, 7.975], [-3.999, 4.241, 8.015], [3.99, 4.238, 8.029], [-0.008, 9.93, 8.034], [1.997, 8.543, 7.985], [-2.012, 8.529, 7.985], [-1.999, 2.82, 8.018], [2.002, 2.78, 8.088], [0.011, 5.704, 9.872], [-4.076, 5.723, 9.942], [3.99, 5.71, 9.978], [0.065, 11.325, 10.048], [-2.012, 7.094, 9.966], [2.004, 7.124, 9.994], [6.039, 7.061, 10.032], [-6.03, 7.131, 10.224], [-0.071, 4.479, 11.976], [3.889, 4.439, 12.084], [-2.014, 8.356, 12.044], [-4.056, 4.492, 12.141], [-1.926, 2.633, 12.122], [0.074, 9.976, 12.242], [2.062, 7.986, 12.278], [1.908, 1.726, 12.88], [-2.113, 4.712, 13.528], [2.062, 4.182, 13.65], [-0.046, 2.913, 13.645], [2.142, 10.035, 13.703], [-4.137, 6.199, 13.687], [4.161, 8.442, 13.731], [-7.818, 5.905, 13.883], [0.168, 5.848, 14.025], [-3.861, 8.609, 14.045], [-1.927, 7.117, 14.018], [0.429, 8.23, 14.07], [6.131, 6.999, 14.054], [4.399, 5.406, 14.122], [-1.519, 9.681, 14.132], [2.464, 6.732, 14.213], [-3.851, 4.666, 15.494], [-1.899, 3.206, 15.518], [-5.895, 6.126, 15.492], [0.117, 1.828, 15.699], [0.493, 9.962, 15.846], [0.478, 4.225, 15.828], [4.43, 7.073, 15.875], [2.455, 2.83, 15.868], [2.476, 8.542, 15.812], [-1.526, 5.629, 15.875], [-3.552, 7.073, 15.927], [6.489, 5.668, 15.959], [2.818, 5.188, 16.08], [-1.158, 8.078, 16.109], [4.845, 3.799, 16.236], [0.828, 6.635, 16.239], [-1.605, 1.803, 17.612], [-5.592, 4.645, 17.519], [-3.53, 3.168, 17.56], [-7.526, 6.007, 17.602], [-3.177, 5.58, 17.834], [0.829, 2.776, 17.88], [-1.171, 4.166, 17.829], [-5.197, 7.021, 17.827], [0.834, 8.447, 17.819], [4.822, 5.605, 17.859], [2.821, 7.001, 17.816], [-1.175, 9.838, 17.858], [1.169, 5.176, 18.096], [-2.837, 8.015, 18.118], [-0.764, 6.564, 18.107], [3.247, 3.738, 18.12], [4.82, 7.404, 19.499], [0.823, 10.24, 19.453], [2.804, 8.799, 19.488], [6.822, 5.98, 19.545], [-4.818, 5.529, 19.764], [-0.823, 2.697, 19.837], [-2.817, 4.104, 19.79], [1.188, 1.287, 19.805], [1.187, 6.93, 19.801], [5.195, 4.12, 19.828], [-0.816, 8.357, 19.808], [3.186, 5.528, 19.825], [-0.443, 5.071, 20.102], [-4.454, 7.919, 20.092], [-2.452, 6.489, 20.136], [1.548, 3.655, 20.155], [3.123, 7.32, 21.523], [-0.878, 10.153, 21.514], [1.185, 8.704, 21.473], [5.209, 5.86, 21.571], [-6.462, 5.482, 21.675], [-2.47, 2.61, 21.803], [-4.454, 4.038, 21.716], [-0.46, 1.214, 21.798], [-2.458, 8.317, 21.787], [1.54, 5.43, 21.799], [-0.457, 6.89, 21.778], [3.547, 4.028, 21.822], [-2.128, 5.028, 22.017], [1.879, 2.229, 22.052], [-4.045, 6.441, 22.014], [-0.054, 3.558, 22.105]]}, "structure_relaxed_in_r2scan": {"lattice_angstrom": [[8.019, 5.671, 0.0], [-8.019, 5.671, 0.0], [6.302, -0.578, 39.552]], "species": ["Ni", "Ti", "Ni", "Ti", "Ni", "Ni", "Ti", "Ni", "Ti", "Ni", "Ni", "Ni", "Ni", "Ti", "Ni", "Ti", "Ni", "Ti", "Ni", "Ni", "Ni", "Ti", "Ni", "Ni", "Ni", "Ni", "Ga", "Ni", "Ni", "Ga", "Ni", "Ga", "As", "As", "Ga", "As", "Ti", "As", "As", "As", "As", "Ga", "As", "Ga", "Ga", "Ga", "Ga", "Ga", "Ga", "Ga", "As", "As", "As", "As", "Ga", "As", "Ga", "As", "Ga", "As", "Ga", "As", "Ga", "As", "Ga", "As", "Ga", "As", "Ga", "As", "Ga", "As", "Ga", "As", "Ga", "As", "Ga", "As", "Ga", "As", "Ga", "As", "Ga", "As", "Ga", "As", "Ga", "As", "Ga", "As", "Ga", "As", "Ga", "As", "Ga", "As", "Ga", "As", "Ga", "As", "Ga", "As", "Ga", "As", "Ga", "As", "Ga", "As", "Ga", "As", "As", "As", "As", "As", "Ga", "Ga", "Ga", "Ga", "Ga", "Ga", "Ga", "Ga", "As", "As", "As", "As", "As", "As", "Ga", "As", "Ga", "As", "Ga", "Ga", "Ni", "Ni", "Ni", "Ni", "Ni", "Ni", "Ni", "Ti", "Ti", "Ni", "Ni", "Ni", "Ni", "Ni", "Ni", "Ni", "Ti", "Ti", "Ni", "Ni", "Ni", "Ni", "Ni", "Ti", "Ni", "Ni", "Ti", "Ti", "Ti", "Ni", "Ni", "Ni", "Ni", "Ni", "Ni", "Ti", "Ti", "Ni", "Ni", "Ni", "Ni", "Ni", "Ni", "Ni", "Ni", "Ni", "Ni", "Ni", "Ni", "Ti", "Ti", "Ni", "Ni", "Ni", "Ni", "Ni", "Ni", "Ti", "Ti", "Ti", "Ti", "Ni", "Ni", "Ni", "Ni", "Ni", "Ni", "Ti", "Ti", "Ni", "Ni", "Ni", "Ni", "Ni", "Ni", "Ni", "Ni", "Ni", "Ni"], "cartesian_positions_angstrom": [[-4.788, 7.815, -16.186], [-2.787, 6.349, -16.034], [-0.724, 4.993, -16.053], [1.228, 3.56, -15.922], [3.614, 4.584, -15.986], [1.67, 5.966, -15.919], [-6.455, 5.905, -15.821], [-0.409, 1.694, -15.886], [-2.39, 3.132, -15.782], [-0.39, 7.367, -15.786], [-2.42, 8.782, -15.818], [-4.447, 4.532, -15.743], [4.008, 6.973, -15.625], [5.916, 5.526, -15.573], [-0.115, 9.784, -15.464], [1.921, 8.317, -15.32], [1.531, 1.905, -14.105], [3.751, 3.239, -14.124], [-0.497, 3.261, -14.064], [-4.325, 6.369, -13.982], [-2.259, 4.932, -13.868], [0.395, 5.838, -13.892], [3.053, 5.904, -13.797], [7.684, 6.055, -13.836], [3.898, 8.697, -13.8], [1.86, 10.271, -13.661], [-2.012, 7.382, -13.584], [0.114, 8.37, -13.533], [-1.986, 9.86, -13.473], [5.604, 7.194, -13.398], [1.714, 4.064, -12.833], [2.128, 7.726, -12.474], [-4.09, 4.722, -12.338], [-0.025, 10.216, -12.164], [-5.204, 7.652, -12.08], [3.996, 4.588, -12.074], [0.01, 1.955, -11.955], [-0.5, 4.398, -11.957], [-2.071, 7.3, -10.23], [6.08, 7.163, -10.136], [2.017, 7.119, -10.067], [-3.86, 5.659, -9.971], [-6.052, 6.962, -9.9], [-0.125, 5.864, -9.943], [4.051, 5.751, -9.93], [-0.088, 11.206, -9.876], [-2.052, 8.405, -8.074], [-1.947, 2.804, -8.049], [2.038, 8.496, -8.043], [2.003, 2.902, -8.008], [-3.968, 4.208, -8.011], [-0.004, 4.293, -8.038], [4.04, 4.255, -8.004], [-0.025, 9.815, -7.934], [-4.01, 5.671, -6.015], [2.005, 7.088, -6.015], [0.0, 0.0, -6.015], [-2.005, 7.088, -6.015], [0.0, 5.671, -6.015], [-2.005, 1.418, -6.015], [4.01, 5.671, -6.015], [2.005, 1.418, -6.015], [-2.005, 8.506, -4.01], [-4.01, 4.253, -4.01], [2.005, 2.835, -4.01], [0.0, 9.924, -4.01], [2.005, 8.506, -4.01], [0.0, 4.253, -4.01], [-2.005, 2.835, -4.01], [4.01, 4.253, -4.01], [-8.019, 5.671, -2.005], [-2.005, 7.088, -2.005], [4.01, 5.671, -2.005], [2.005, 1.418, -2.005], [-4.01, 5.671, -2.005], [2.005, 7.088, -2.005], [0.0, 5.671, -2.005], [6.015, 7.088, -2.005], [2.005, 2.835, 0.0], [0.0, 9.924, 0.0], [-2.005, 2.835, 0.0], [4.01, 4.253, 0.0], [-2.005, 8.506, 0.0], [-4.01, 4.253, 0.0], [2.005, 8.506, 0.0], [0.0, 4.253, 0.0], [4.01, 5.671, 2.005], [-6.015, 7.088, 2.005], [0.0, 5.671, 2.005], [-2.005, 1.418, 2.005], [0.0, 0.0, 2.005], [-2.005, 7.088, 2.005], [-4.01, 5.671, 2.005], [2.005, 7.088, 2.005], [-2.005, 2.835, 4.01], [4.01, 4.253, 4.01], [2.005, 8.506, 4.01], [0.0, 4.253, 4.01], [2.005, 2.835, 4.01], [0.0, 9.924, 4.01], [-2.005, 8.506, 4.01], [-4.01, 4.253, 4.01], [0.0, 5.671, 6.015], [-2.005, 1.418, 6.015], [-4.01, 5.671, 6.015], [2.005, 7.088, 6.015], [4.01, 5.671, 6.015], [-6.015, 7.088, 6.015], [0.0, 0.0, 6.015], [-2.005, 7.088, 6.015], [0.015, 4.215, 7.978], [-3.994, 4.247, 8.011], [3.989, 4.245, 8.021], [-0.001, 9.938, 8.033], [2.004, 8.543, 7.996], [-2.01, 8.543, 7.984], [-1.996, 2.82, 8.029], [2.008, 2.774, 8.101], [-0.005, 5.731, 9.868], [-4.064, 5.724, 9.956], [3.99, 5.7, 9.991], [0.077, 11.336, 10.062], [-2.015, 7.113, 9.949], [2.007, 7.126, 9.993], [6.035, 7.055, 10.03], [-6.02, 7.147, 10.231], [-0.157, 4.533, 11.974], [3.877, 4.418, 12.087], [-2.05, 8.353, 12.042], [-4.057, 4.46, 12.13], [-1.926, 2.641, 12.114], [0.08, 9.943, 12.224], [2.073, 7.994, 12.27], [1.875, 1.762, 12.9], [-2.132, 4.75, 13.531], [2.071, 4.179, 13.66], [-0.067, 2.977, 13.631], [2.143, 10.033, 13.712], [-4.139, 6.187, 13.665], [4.173, 8.456, 13.742], [-7.828, 5.868, 13.864], [0.181, 5.831, 14.04], [-3.865, 8.594, 14.055], [-1.924, 7.123, 14.002], [0.438, 8.222, 14.072], [6.16, 7.019, 14.06], [4.436, 5.399, 14.11], [-1.495, 9.674, 14.132], [2.486, 6.728, 14.193], [-3.847, 4.671, 15.495], [-1.889, 3.215, 15.498], [-5.879, 6.138, 15.452], [0.151, 1.833, 15.648], [0.51, 9.951, 15.822], [0.48, 4.219, 15.837], [4.441, 7.064, 15.865], [2.464, 2.834, 15.895], [2.487, 8.522, 15.818], [-1.528, 5.634, 15.876], [-3.55, 7.074, 15.928], [6.511, 5.668, 15.948], [2.83, 5.192, 16.041], [-1.153, 8.082, 16.087], [4.854, 3.801, 16.234], [0.834, 6.63, 16.243], [-1.597, 1.805, 17.594], [-5.587, 4.644, 17.505], [-3.534, 3.168, 17.548], [-7.524, 6.005, 17.578], [-3.173, 5.577, 17.834], [0.828, 2.768, 17.871], [-1.171, 4.166, 17.821], [-5.195, 7.015, 17.825], [0.835, 8.442, 17.811], [4.832, 5.603, 17.852], [2.826, 6.992, 17.812], [-1.167, 9.835, 17.848], [1.18, 5.168, 18.097], [-2.828, 8.008, 18.116], [-0.766, 6.561, 18.102], [3.251, 3.738, 18.113], [4.828, 7.4, 19.489], [0.831, 10.236, 19.44], [2.807, 8.793, 19.478], [6.827, 5.97, 19.532], [-4.82, 5.52, 19.76], [-0.822, 2.69, 19.823], [-2.819, 4.099, 19.786], [1.184, 1.281, 19.795], [1.184, 6.924, 19.797], [5.193, 4.113, 19.818], [-0.819, 8.351, 19.803], [3.188, 5.526, 19.817], [-0.451, 5.074, 20.095], [-4.462, 7.918, 20.081], [-2.464, 6.484, 20.139], [1.541, 3.651, 20.148], [3.124, 7.309, 21.518], [-0.875, 10.144, 21.52], [1.173, 8.698, 21.463], [5.196, 5.85, 21.555], [-6.461, 5.481, 21.657], [-2.469, 2.602, 21.782], [-4.459, 4.027, 21.72], [-0.459, 1.207, 21.79], [-2.468, 8.314, 21.786], [1.53, 5.425, 21.792], [-0.467, 6.891, 21.785], [3.537, 4.035, 21.816], [-2.129, 5.022, 22.027], [1.877, 2.228, 22.046], [-4.06, 6.434, 22.016], [-0.064, 3.552, 22.089]]}}], "notes_on_the_results": {"notes": ["in its cell the two crystals have mixed, so the interface isn't abrupt: the barrier there is that of the mixed layer found, and not of the contact's own crystal and face, and the interface energy includes the heat of that reaction, as far as this thin cell and short search let it go", "the calculated gap is 0.2 to 0.4 eV narrower than the measured one"]}, "run_times": ["structure search with the learned potential PET-MAD (213 atoms): 712 s on 16 vCPUs (Intel Xeon).", "r²SCAN relaxation in our DFT code (213 atoms): 220 s on 60 vCPUs (AMD EPYC).", "r²SCAN single point in our DFT code (213 atoms): 1,693 s on 60 vCPUs (AMD EPYC)."]}